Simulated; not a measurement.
{"formula": "Al4SnSe7", "space_group": "Pc", "property": "refractive index and optical absorption", "method": {"name": "r²SCAN+rVV10 by independent particles, moved to HSE06's gap, without excitons, local fields, phonons or spin–orbit coupling", "program": "dft", "known_error": "In our tests on 54 crystals with direct gaps over 1.2 eV, it missed the refractive index measured below the gap by 3% on average, while Abbe numbers were about a quarter too high, and absorption near the edge was often only half the measured."}, "notes": ["The onsets share the error of HSE06's gap. In our tests on 150 semiconductors to which it gave 1 to 4 eV, HSE06 missed the measured gap by 0.3 eV on average, and was up to about 1 eV too narrow in ionic ones.", "Coordinates of k are in the reciprocal axes of the conventional cell.", "The remaining notes are on the crystal's structure and ground state.", "The gap in r²SCAN+rVV10 is typically 20 to 30% too narrow, by our tests."], "caution": "Some of these results are doubtful; see the notes after them.", "structure": {"cell": {"a": 7.597, "b": 6.685, "c": 13.022, "beta": 106.45}, "sites": [["Al", "2a", 0, 0.0598, 0], ["Al", "2a", 0.2489, 0.4235, 0.5067], ["Al", "2a", 0.3708, 0.2467, 0.2404], ["Al", "2a", 0.5041, 0.0722, 0.0025], ["Sn", "2a", 0.8457, 0.3657, 0.1917], ["Se", "2a", 0.0914, 0.0582, 0.1922], ["Se", "2a", 0.2144, 0.2437, 0.9266], ["Se", "2a", 0.3669, 0.4165, 0.693], ["Se", "2a", 0.4807, 0.2654, 0.4364], ["Se", "2a", 0.6058, 0.053, 0.1946], ["Se", "2a", 0.7304, 0.2618, 0.9534], ["Se", "2a", 0.958, 0.2732, 0.4354]], "relaxed_in": "r²SCAN+rVV10", "starting_structure": "a guess, made by putting other elements into another crystal's structure, and relaxing or resizing it with learned potentials"}, "values": {"refractive_index_at_long_wavelengths": 2.44, "electronic_permittivity": 5.96, "refractive_index_at_589_nm": 2.59, "refractive_index_at_589_nm_by_polarisation": {"along b": 2.55, "at 3° from a": 2.57, "nearly perpendicular to the ab plane": 2.66}, "birefringence_at_long_wavelengths": 0.069, "birefringence_at_589_nm": 0.104, "abbe_number": 12, "onset_of_direct_absorption_at_1_per_μm_eV": 3.44, "onset_above_band_gap_eV": 0.23, "onset_of_direct_absorption_at_10_per_μm_eV": 3.61, "direct_absorption_at_589_nm_per_μm": 0, "efficiency_of_an_ideal_solar_cell_0.5_μm_thick_by_direct_absorption_percent": 1.4}, "ground_state": {"method": "r²SCAN+rVV10", "program": "dft", "energy_above_hull_meV_per_atom": 0, "magnetic_order": "none"}, "notes_on_the_results": {"notes": ["Every transition is moved up by 0.46 eV, which makes the least direct gap 3.43 eV, as in HSE06. The band gap in HSE06 is 3.21 eV, and without phonons nothing is absorbed between the two.", "The transition across r²SCAN+rVV10's least direct gap, at a point near k = (0, 0.33, 0.22), is weak: its Kane energy 2|p|²/m is 0.21 eV, as a mean over polarisations. The first transition at that point whose mean Kane energy is 1 eV or more lies 0.44 eV higher.", "The polarisations' onsets lie close together: their spread, from where one reaches 1 per μm to where all do, is 0.05 eV.", "Up to 10 eV, the mean ε₂, smoothed by 0.1 eV, has a peak of 9.8 at 6.5 eV.", "Spin–orbit coupling, which is left out, narrows the least direct gap by 0.11 eV, and may move the onsets by as much."]}, "run_times": {"this_property": ["HSE06 single point with band energies (24 atoms, 18 k-points, bands at 9 k-points): 61 s on 32 vCPUs (AMD EPYC).", "r²SCAN+rVV10 single point with independent-particle optics (24 atoms, 36 k-points, 18-point k-mesh for the optics, 252 bands, k·p interpolation between the k-points): 56 s on 16 vCPUs (AMD EPYC).", "r²SCAN+rVV10 single point with independent-particle optics (24 atoms, 36 k-points, 1 k-point for the optics, 50 empty bands): 51 s on 16 vCPUs (AMD EPYC).", "Together these used 61 vCPU-minutes."]}}